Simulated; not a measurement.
{"formula": "Pd3Pt2In", "space_group": "P2_1/m", "property": "orbital make-up of the electronic states", "method": {"name": "r²SCAN, with Löwdin's projections of the states", "program": "our DFT code", "known_error": "In our tests on 61 crystals, our DFT code and VASP agreed within 0.05 eV on a centre and 1 point on a share nine times in ten, but another choice of orbitals often changes a share by 10 to 60% of itself, and typically moves a centre by 0.1 eV, or by 0.3 for an early metal's d and 0.7 for a metal's p."}, "notes": ["Our DFT code projects the states on free atoms' orbitals, made orthogonal by Löwdin's method, and our own script averages over energy, so counts and shares are approximate.", "A shell's centre is the mean energy of the middle 80% of its filled states, over all its element's atoms, and its marks are the means around their 10% and 90% points. Its count includes its share of the bonds, so a formally empty shell has one too.", "Energies are from the Fermi level, and states are counted down to −12 eV, or −17 for In 5s and In 5p. A shell may have gaps between its marks, so its centre is a mean and needn't be a level. Weight in a distant band can pull a mark far out, and the centre too.", "Densities of states are of both spins, and are converged to about 5%, except beside narrow peaks and in dips. Those at the Fermi level are averaged over about 0.1 eV, so beside a steep edge they take in its tail.", "The rest of the states lies in shells that aren't named, such as most elements' outer s, or in no orbital, as between the atoms. Most metals' empty p shells aren't projected on, so their neighbours' counts and shares take in part of that weight.", "These states are calculated without spin–orbit coupling, which would split In 5p and Pt 5d."], "values": {"filled_shells": {"Pd 4d": {"electrons_per_atom": 9.3, "centre_eV": -2.63, "lower_mark_eV": -4.8, "upper_mark_eV": -0.7}, "Pt 5d": {"electrons_per_atom": 9.0, "centre_eV": -2.84, "lower_mark_eV": -5.0, "upper_mark_eV": -0.6}, "In 5s": {"electrons_per_atom": 1.1, "centre_eV": -6.7, "lower_mark_eV": -8.4, "upper_mark_eV": -2.3}, "In 5p": {"electrons_per_atom": 2.0, "centre_eV": -4.02, "lower_mark_eV": -6.3, "upper_mark_eV": -1.3}}, "states_at_the_fermi_level_per_eV_per_atom": 0.79, "mean_states_per_eV_per_atom_in_ranges_from_the_fermi_level": {"−1.5 to 0 eV": 1.4, "−0.3 to 0 eV": 1.09, "0 to 0.3 eV": 0.57, "0 to 1.5 eV": 0.38}, "shares_at_the_fermi_level_percent": {"Pd 4d": 47, "Pt 5d": 40, "In 5p": 3, "In 5s": 2, "the rest": 8}, "states_at_the_fermi_level_per_eV_per_atom_of_its_element": {"Pd 4d": 0.73, "Pt 5d": 0.94, "In 5s": 0.096, "In 5p": 0.16}}, "structure": {"cell": {"a": 5.59, "b": 4.003, "c": 8.425, "beta": 91.48}, "sites": [["Pd", "2e", 0.1229, 0.25, 0.0836], ["Pd", "2e", 0.1313, 0.25, 0.7506], ["Pd", "2e", 0.6251, 0.25, 0.4166], ["Pt", "2e", 0.1184, 0.25, 0.4181], ["Pt", "2e", 0.6272, 0.25, 0.0818], ["In", "2e", 0.6308, 0.25, 0.7484]], "relaxed_in": "r²SCAN", "starting_structure": "a calculated one from the Alexandria database"}, "ground_state": {"method": "r²SCAN", "program": "our DFT code", "energy_above_hull_meV_per_atom": 23, "magnetic_order": "none"}, "notes_on_the_results": {"notes": ["Within 1.5 eV of the Fermi level the density of states, per eV and atom and averaged over about 0.1 eV, is highest (1.71) at −0.80 eV. Within 1.5 eV of the Fermi level it is lowest (0.29) at the upper end of that range."]}, "run_times": {"this_property": ["Our DFT code, r²SCAN single point with density of states (12 atoms, 315 k-points, 1,536-point k-mesh for the density of states): 55 s on 16 vCPUs (AMD EPYC)."]}}